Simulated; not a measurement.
{"material": "monolayer SnSe on Al(100)", "family": "contacts to monolayer semiconductors", "design": {"channel": "SnSe", "contact": "Al", "face": "(100)"}, "system": "monolayer SnSe on Al(100)", "channel": "SnSe", "contact": "Al", "contact_structure": "fcc", "contact_face": "(100)", "method": "One unstrained sheet on a slab of the contact, relaxed in r²SCAN+rVV10 by our DFT code, with 0.1 eV of Gaussian smearing, from a structure that the learned potential PET-MAD had chosen and relaxed. The free sheet's HSE06 band edges, with spin–orbit shifts from r²SCAN in VASP, are placed by the electrostatic potential at the sheet's innermost atoms. The values are the cells' weighted mean.", "check_against_measurements": {"summary": "Against published spectra of 18 monolayers on clean conductors (such as those of Bruix et al.), hole barriers were 0.20 eV off (root mean square, and 0.64 at worst), and the change from one channel to another 0.13 eV off, while three monolayer transistors' electron barriers (Xing et al. and Liu et al.) were 0.16 to 0.63 eV under the calculated ones. The change from one contact to another is much less sure: in those spectra it was 0.23 eV off, no better than predicting no change (0.20), and in devices, mostly of thicker flakes that were calculated as one sheet, it was 0.34 eV off against 0.42, a gain that rests on one laboratory's series, with only 5 of 14 large calculated changes measured at half their size or more. One more measured contact gave no result, as its relaxation didn't settle. A later comparison, with one spectrum each of MoSSe, WSSe, PtTe₂, phosphorene, arsenene and PbI₂ (such as that of Sakano et al.), was worse: their hole barriers were 0.38 eV off (0.73 for phosphorene), and a change of channel 0.41 eV, against 0.73 for predicting none. Beyond those, only the dichalcogenides of Mo and W, PtSe₂, InSe and GaSe were compared. The other properties, the metallic compounds and most of the other contacts weren't.", "properties": {"electron barrier": {"bar": "missed, with an error of 0.23 eV in a change of contact in spectra, against 0.20 for predicting no change, though it met the bar in devices and, over all the spectra, for a change of channel", "least_change_taken_as_resolved": "0.45 eV"}, "hole barrier": {"bar": "missed, with an error of 0.23 eV in a change of contact in spectra, against 0.20 for predicting no change, though it met the bar in devices and, over all the spectra, for a change of channel", "least_change_taken_as_resolved": "0.45 eV"}}, "failed": {"a barrier's change between two contacts, against spectra": "an error in a change of 0.23 eV, against a bar of 0.40 and 0.20 for predicting no change, though it beat that against devices"}}, "limits": "This is an ideal, clean and static contact to an undoped sheet, unlike a metal that is evaporated straight onto one. The free sheet's edges are moved rigidly, which leaves out the contact's screening of the gap and the mixing of their states. Barriers read from transistors can be far lower. Only pure Fe, Co and Ni have spin, and no charge density wave is looked for, though a contact's free top layer can relax into one. The sheet can shift one thin slab's work function by up to about 0.3 eV.", "caution": "Some of these results are doubtful; see the notes after them.", "definitions": "The electron barrier is the sheet's conduction edge less the Fermi level, and the hole barrier the Fermi level less its valence edge. The spacing is between the two facing planes of atoms. The work of separation parts the two without letting either relax.", "free_sheet": {"structure": "puckered", "lattice_A": [4.163, 4.5], "ionisation_energy_eV": 4.752, "electron_affinity_eV": 3.206}, "values": {"electron_barrier_eV": 0.706, "hole_barrier_eV": 0.839, "work_function_of_slab_underside_eV": 4.354, "vacuum_level_change_on_adding_sheet_eV": -0.223, "rigid_work_of_separation_J_per_m2": 0.593, "spacing_between_outer_planes_A": 2.893}, "cells": [{"contact_thickness": "5 planes", "contact_strains": [0.0195, -0.0374], "area_A2": 93.68, "weight": 0.5, "values": {"electron_barrier_eV": 0.726, "hole_barrier_eV": 0.819, "work_function_of_slab_underside_eV": 4.386, "vacuum_level_change_on_adding_sheet_eV": -0.23, "rigid_work_of_separation_J_per_m2": 0.595, "spacing_between_outer_planes_A": 2.887}, "largest_force_eV_per_A": 0.015, "structure_from_learned_potential": {"cell_A": [[4.163, 4.5, 0.0], [-12.489, 9.0, 0.0], [0.0, 0.0, 28.078]], "symbols": ["Sn", "Sn", "Se", "Se", "Sn", "Sn", "Se", "Se", "Sn", "Sn", "Se", "Se", "Sn", "Sn", "Se", "Se", "Sn", "Sn", "Se", "Se", "Al", "Al", "Al", "Al", "Al", "Al", "Al", "Al", "Al", "Al", "Al", "Al", "Al", "Al", "Al", "Al", "Al", "Al", "Al", "Al", "Al", "Al", "Al", "Al", "Al", "Al", "Al", "Al", "Al", "Al", "Al", "Al", "Al", "Al", "Al", "Al", "Al", "Al", "Al", "Al", "Al", "Al", "Al", "Al", "Al", "Al", "Al", "Al", "Al", "Al", "Al", "Al", "Al", "Al", "Al", "Al", "Al", "Al", "Al", "Al"], "positions_A": [[-4.514, 12.171, 17.998], [-2.482, 14.325, 20.965], [-4.56, 12.48, 20.754], [-2.449, 14.703, 18.171], [-0.439, 7.617, 18.05], [1.689, 9.83, 21.062], [-0.388, 7.983, 20.789], [1.694, 10.206, 18.331], [-0.426, 12.066, 18.044], [1.651, 14.33, 21.038], [-0.436, 12.436, 20.812], [1.632, 14.622, 18.304], [3.743, 3.095, 17.988], [5.824, 5.35, 21.078], [3.758, 3.46, 20.764], [5.832, 5.685, 18.37], [3.725, 7.577, 17.985], [5.811, 9.768, 20.946], [3.718, 7.908, 20.764], [5.765, 10.09, 18.156], [1.392, 5.272, 15.324], [0.714, 2.638, 15.149], [0.0, 0.006, 15.183], [-1.384, 5.983, 15.174], [-2.074, 3.381, 15.129], [-3.462, 9.389, 15.228], [-4.164, 6.753, 15.146], [-4.858, 4.12, 15.198], [-6.232, 10.099, 15.327], [-6.943, 7.504, 15.127], [-9.021, 10.852, 15.122], [-9.741, 8.24, 15.163], [-1.041, 1.688, 13.15], [2.428, 3.563, 13.15], [-10.755, 9.938, 13.15], [0.347, 6.938, 13.15], [-0.347, 4.313, 13.15], [-5.898, 5.813, 13.15], [-2.428, 7.688, 13.15], [-3.122, 5.063, 13.15], [-8.673, 6.563, 13.15], [-5.204, 8.438, 13.15], [-7.286, 11.813, 13.15], [-7.979, 9.188, 13.15], [0.694, 2.625, 11.104], [0.0, 0.0, 11.104], [-9.02, 10.876, 11.104], [-2.082, 3.375, 11.104], [1.388, 5.25, 11.104], [-4.163, 6.75, 11.104], [-4.857, 4.125, 11.104], [-1.388, 6.0, 11.104], [-6.939, 7.5, 11.104], [-3.469, 9.376, 11.104], [-9.714, 8.25, 11.104], [-6.245, 10.126, 11.104], [2.428, 3.563, 9.048], [-10.755, 9.938, 9.048], [-7.286, 11.813, 9.048], [-0.347, 4.313, 9.048], [-1.041, 1.688, 9.048], [-2.428, 7.688, 9.048], [-3.122, 5.063, 9.048], [0.347, 6.938, 9.048], [-5.204, 8.438, 9.048], [-5.898, 5.813, 9.048], [-7.979, 9.188, 9.048], [-8.673, 6.563, 9.048], [0.0, 0.0, 7.0], [-9.02, 10.876, 7.0], [-9.714, 8.25, 7.0], [1.388, 5.25, 7.0], [0.694, 2.625, 7.0], [-4.857, 4.125, 7.0], [-1.388, 6.0, 7.0], [-2.082, 3.375, 7.0], [-3.469, 9.376, 7.0], [-4.163, 6.75, 7.0], [-6.245, 10.126, 7.0], [-6.939, 7.5, 7.0]]}, "structure_after_dft": {"cell_A": [[4.163, 4.5, 0.0], [-12.489, 9.0, 0.0], [0.0, 0.0, 28.078]], "symbols": ["Sn", "Sn", "Se", "Se", "Sn", "Sn", "Se", "Se", "Sn", "Sn", "Se", "Se", "Sn", "Sn", "Se", "Se", "Sn", "Sn", "Se", "Se", "Al", "Al", "Al", "Al", "Al", "Al", "Al", "Al", "Al", "Al", "Al", "Al", "Al", "Al", "Al", "Al", "Al", "Al", "Al", "Al", "Al", "Al", "Al", "Al", "Al", "Al", "Al", "Al", "Al", "Al", "Al", "Al", "Al", "Al", "Al", "Al", "Al", "Al", "Al", "Al", "Al", "Al", "Al", "Al", "Al", "Al", "Al", "Al", "Al", "Al", "Al", "Al", "Al", "Al", "Al", "Al", "Al", "Al", "Al", "Al"], "positions_A": [[-4.542, 12.131, 18.024], [-2.497, 14.34, 20.959], [-4.568, 12.492, 20.761], [-2.487, 14.725, 18.195], [-0.451, 7.656, 18.084], [1.677, 9.841, 21.06], [-0.4, 7.988, 20.816], [1.674, 10.234, 18.354], [-0.453, 12.059, 18.067], [1.641, 14.318, 21.07], [-0.455, 12.474, 20.827], [1.635, 14.633, 18.36], [3.713, 3.111, 18.043], [5.82, 5.337, 21.087], [3.733, 3.479, 20.798], [5.827, 5.682, 18.398], [3.736, 7.552, 17.993], [5.796, 9.791, 20.938], [3.718, 7.957, 20.751], [5.778, 10.154, 18.173], [1.396, 5.262, 15.26], [0.702, 2.632, 15.126], [0.017, 0.003, 15.153], [-1.394, 5.989, 15.136], [-2.087, 3.389, 15.109], [-3.461, 9.383, 15.167], [-4.165, 6.747, 15.125], [-4.85, 4.118, 15.175], [-6.262, 10.115, 15.255], [-6.932, 7.497, 15.112], [-9.033, 10.863, 15.097], [-9.724, 8.249, 15.145], [-1.041, 1.688, 13.125], [2.428, 3.563, 13.125], [-10.755, 9.938, 13.125], [0.347, 6.938, 13.125], [-0.347, 4.313, 13.125], [-5.898, 5.813, 13.125], [-2.428, 7.688, 13.125], [-3.122, 5.063, 13.125], [-8.673, 6.563, 13.125], [-5.204, 8.438, 13.125], [-7.286, 11.813, 13.125], [-7.979, 9.188, 13.125], [0.694, 2.625, 11.093], [0.0, 0.0, 11.093], [-9.02, 10.876, 11.093], [-2.082, 3.375, 11.093], [1.388, 5.25, 11.093], [-4.163, 6.75, 11.093], [-4.857, 4.125, 11.093], [-1.388, 6.0, 11.093], [-6.939, 7.5, 11.093], [-3.469, 9.376, 11.093], [-9.714, 8.25, 11.093], [-6.245, 10.126, 11.093], [2.428, 3.563, 9.059], [-10.755, 9.938, 9.059], [-7.286, 11.813, 9.059], [-0.347, 4.313, 9.059], [-1.041, 1.688, 9.059], [-2.428, 7.688, 9.059], [-3.122, 5.063, 9.059], [0.347, 6.938, 9.059], [-5.204, 8.438, 9.059], [-5.898, 5.813, 9.059], [-7.979, 9.188, 9.059], [-8.673, 6.563, 9.059], [0.0, 0.0, 7.02], [-9.02, 10.876, 7.02], [-9.714, 8.25, 7.02], [1.388, 5.25, 7.02], [0.694, 2.625, 7.02], [-4.857, 4.125, 7.02], [-1.388, 6.0, 7.02], [-2.082, 3.375, 7.02], [-3.469, 9.376, 7.02], [-4.163, 6.75, 7.02], [-6.245, 10.126, 7.02], [-6.939, 7.5, 7.02]]}}, {"contact_thickness": "6 planes", "contact_strains": [0.0195, -0.0374], "area_A2": 93.68, "weight": 0.5, "values": {"electron_barrier_eV": 0.686, "hole_barrier_eV": 0.859, "work_function_of_slab_underside_eV": 4.322, "vacuum_level_change_on_adding_sheet_eV": -0.216, "rigid_work_of_separation_J_per_m2": 0.59, "spacing_between_outer_planes_A": 2.899}, "largest_force_eV_per_A": 0.011, "structure_from_learned_potential": {"cell_A": [[4.163, 4.5, 0.0], [-12.489, 9.0, 0.0], [0.0, 0.0, 30.088]], "symbols": ["Sn", "Sn", "Se", "Se", "Sn", "Sn", "Se", "Se", "Sn", "Sn", "Se", "Se", "Sn", "Sn", "Se", "Se", "Sn", "Sn", "Se", "Se", "Al", "Al", "Al", "Al", "Al", "Al", "Al", "Al", "Al", "Al", "Al", "Al", "Al", "Al", "Al", "Al", "Al", "Al", "Al", "Al", "Al", "Al", "Al", "Al", "Al", "Al", "Al", "Al", "Al", "Al", "Al", "Al", "Al", "Al", "Al", "Al", "Al", "Al", "Al", "Al", "Al", "Al", "Al", "Al", "Al", "Al", "Al", "Al", "Al", "Al", "Al", "Al", "Al", "Al", "Al", "Al", "Al", "Al", "Al", "Al", "Al", "Al", "Al", "Al", "Al", "Al", "Al", "Al", "Al", "Al", "Al", "Al"], "positions_A": [[-8.703, 9.921, 20.074], [-6.577, 12.12, 23.065], [-8.654, 10.268, 22.809], [-6.567, 12.5, 20.329], [-4.539, 5.385, 20.001], [-2.443, 7.629, 23.088], [-4.513, 5.737, 22.775], [-2.442, 7.961, 20.381], [-4.558, 9.846, 20.001], [-2.457, 12.048, 22.968], [-4.553, 10.195, 22.781], [-2.508, 12.381, 20.185], [-0.367, 0.851, 20.045], [1.706, 3.113, 23.06], [-0.379, 1.218, 22.815], [1.693, 3.405, 20.33], [-0.293, 5.452, 20.004], [1.742, 7.603, 22.971], [-0.336, 5.763, 22.761], [1.765, 7.993, 20.176], [1.386, 5.255, 17.138], [0.699, 2.636, 17.228], [-0.003, -0.004, 17.151], [-1.413, 5.994, 17.172], [-2.069, 3.354, 17.349], [-3.446, 9.393, 17.162], [-4.162, 6.76, 17.19], [-4.856, 4.104, 17.132], [-6.234, 10.131, 17.137], [-6.936, 7.528, 17.334], [-9.022, 10.867, 17.21], [-9.712, 8.232, 17.204], [-1.041, 1.688, 15.162], [2.428, 3.563, 15.162], [-10.755, 9.938, 15.162], [0.347, 6.938, 15.162], [-0.347, 4.313, 15.162], [-5.898, 5.813, 15.162], [-2.428, 7.688, 15.162], [-3.122, 5.063, 15.162], [-8.673, 6.563, 15.162], [-5.204, 8.438, 15.162], [-7.286, 11.813, 15.162], [-7.979, 9.188, 15.162], [0.694, 2.625, 13.133], [0.0, 0.0, 13.133], [-9.02, 10.876, 13.133], [-2.082, 3.375, 13.133], [1.388, 5.25, 13.133], [-4.163, 6.75, 13.133], [-4.857, 4.125, 13.133], [-1.388, 6.0, 13.133], [-6.939, 7.5, 13.133], [-3.469, 9.376, 13.133], [-9.714, 8.25, 13.133], [-6.245, 10.126, 13.133], [2.428, 3.563, 11.09], [-10.755, 9.938, 11.09], [-7.286, 11.813, 11.09], [-0.347, 4.313, 11.09], [-1.041, 1.688, 11.09], [-2.428, 7.688, 11.09], [-3.122, 5.063, 11.09], [0.347, 6.938, 11.09], [-5.204, 8.438, 11.09], [-5.898, 5.813, 11.09], [-7.979, 9.188, 11.09], [-8.673, 6.563, 11.09], [0.0, 0.0, 9.048], [-9.02, 10.876, 9.048], [-9.714, 8.25, 9.048], [1.388, 5.25, 9.048], [0.694, 2.625, 9.048], [-4.857, 4.125, 9.048], [-1.388, 6.0, 9.048], [-2.082, 3.375, 9.048], [-3.469, 9.376, 9.048], [-4.163, 6.75, 9.048], [-6.245, 10.126, 9.048], [-6.939, 7.5, 9.048], [-10.755, 9.938, 7.0], [-7.286, 11.813, 7.0], [-7.979, 9.188, 7.0], [-1.041, 1.688, 7.0], [2.428, 3.563, 7.0], [-3.122, 5.063, 7.0], [0.347, 6.938, 7.0], [-0.347, 4.313, 7.0], [-5.898, 5.813, 7.0], [-2.428, 7.688, 7.0], [-8.673, 6.563, 7.0], [-5.204, 8.438, 7.0]]}, "structure_after_dft": {"cell_A": [[4.163, 4.5, 0.0], [-12.489, 9.0, 0.0], [0.0, 0.0, 30.088]], "symbols": ["Sn", "Sn", "Se", "Se", "Sn", "Sn", "Se", "Se", "Sn", "Sn", "Se", "Se", "Sn", "Sn", "Se", "Se", "Sn", "Sn", "Se", "Se", "Al", "Al", "Al", "Al", "Al", "Al", "Al", "Al", "Al", "Al", "Al", "Al", "Al", "Al", "Al", "Al", "Al", "Al", "Al", "Al", "Al", "Al", "Al", "Al", "Al", "Al", "Al", "Al", "Al", "Al", "Al", "Al", "Al", "Al", "Al", "Al", "Al", "Al", "Al", "Al", "Al", "Al", "Al", "Al", "Al", "Al", "Al", "Al", "Al", "Al", "Al", "Al", "Al", "Al", "Al", "Al", "Al", "Al", "Al", "Al", "Al", "Al", "Al", "Al", "Al", "Al", "Al", "Al", "Al", "Al", "Al", "Al"], "positions_A": [[-8.728, 9.924, 20.108], [-6.6, 12.113, 23.082], [-8.681, 10.268, 22.838], [-6.597, 12.493, 20.374], [-4.555, 5.382, 20.044], [-2.456, 7.624, 23.1], [-4.536, 5.755, 22.801], [-2.447, 7.966, 20.408], [-4.543, 9.84, 20.035], [-2.472, 12.068, 22.959], [-4.554, 10.229, 22.795], [-2.502, 12.441, 20.198], [-0.382, 0.839, 20.086], [1.703, 3.114, 23.093], [-0.384, 1.263, 22.842], [1.702, 3.456, 20.386], [-0.326, 5.431, 20.056], [1.727, 7.622, 22.963], [-0.349, 5.779, 22.796], [1.738, 7.999, 20.192], [1.396, 5.249, 17.118], [0.698, 2.632, 17.179], [-0.005, -0.005, 17.131], [-1.401, 5.997, 17.153], [-2.087, 3.362, 17.281], [-3.463, 9.389, 17.132], [-4.147, 6.753, 17.172], [-4.866, 4.113, 17.109], [-6.253, 10.139, 17.117], [-6.921, 7.515, 17.272], [-9.019, 10.866, 17.191], [-9.706, 8.235, 17.152], [-1.041, 1.688, 15.14], [2.428, 3.563, 15.14], [-10.755, 9.938, 15.14], [0.347, 6.938, 15.14], [-0.347, 4.313, 15.14], [-5.898, 5.813, 15.14], [-2.428, 7.688, 15.14], [-3.122, 5.063, 15.14], [-8.673, 6.563, 15.14], [-5.204, 8.438, 15.14], [-7.286, 11.813, 15.14], [-7.979, 9.188, 15.14], [0.694, 2.625, 13.1], [0.0, 0.0, 13.1], [-9.02, 10.876, 13.1], [-2.082, 3.375, 13.1], [1.388, 5.25, 13.1], [-4.163, 6.75, 13.1], [-4.857, 4.125, 13.1], [-1.388, 6.0, 13.1], [-6.939, 7.5, 13.1], [-3.469, 9.376, 13.1], [-9.714, 8.25, 13.1], [-6.245, 10.126, 13.1], [2.428, 3.563, 11.096], [-10.755, 9.938, 11.096], [-7.286, 11.813, 11.096], [-0.347, 4.313, 11.096], [-1.041, 1.688, 11.096], [-2.428, 7.688, 11.096], [-3.122, 5.063, 11.096], [0.347, 6.938, 11.096], [-5.204, 8.438, 11.096], [-5.898, 5.813, 11.096], [-7.979, 9.188, 11.096], [-8.673, 6.563, 11.096], [0.0, 0.0, 9.058], [-9.02, 10.876, 9.058], [-9.714, 8.25, 9.058], [1.388, 5.25, 9.058], [0.694, 2.625, 9.058], [-4.857, 4.125, 9.058], [-1.388, 6.0, 9.058], [-2.082, 3.375, 9.058], [-3.469, 9.376, 9.058], [-4.163, 6.75, 9.058], [-6.245, 10.126, 9.058], [-6.939, 7.5, 9.058], [-10.755, 9.938, 7.024], [-7.286, 11.813, 7.024], [-7.979, 9.188, 7.024], [-1.041, 1.688, 7.024], [2.428, 3.563, 7.024], [-3.122, 5.063, 7.024], [0.347, 6.938, 7.024], [-0.347, 4.313, 7.024], [-5.898, 5.813, 7.024], [-2.428, 7.688, 7.024], [-8.673, 6.563, 7.024], [-5.204, 8.438, 7.024]]}}], "notes_on_the_results": {"known_limit": "For monolayer SnSe on Al(100), the barriers depend on where in the sheet its HSE06 edges are lined up. If r²SCAN+rVV10's potential is read at the face that is away from the contact, in place of the innermost atoms, the electron barrier is about 0.11 eV higher, and the hole barrier as much lower, which is 7% of the sheet's gap. Which reading is the better is untested here, so that is an uncertainty, and not a correction. Both come from the same runs of our DFT code, and differ because the contact doesn't shift the potential evenly through the sheet."}, "run_times": ["starting structure from the learned potential PET-MAD, 2 runs (80 to 92 atoms): 60 to 62 s each on 16 vCPUs (AMD EPYC).", "r²SCAN+rVV10 relaxation in our DFT code, 2 runs (80 to 92 atoms): 203 to 247 s each on 16 vCPUs (AMD EPYC).", "r²SCAN+rVV10 single point in our DFT code, 2 runs (80 to 92 atoms): 68 to 99 s each on 60 vCPUs (AMD EPYC, Intel Xeon).", "r²SCAN+rVV10 single points on the whole and its two parts in our DFT code, 2 runs (80 to 92 atoms): 134 to 146 s each on 16 vCPUs (AMD EPYC)."]}